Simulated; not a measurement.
{"formula": "C14H13N3O8", "space_group": "P-1", "property": "spin–orbit splittings at the band edges", "method": {"name": "r²SCAN with spin–orbit coupling", "program": "dft", "known_error": "In our tests on 11 semiconductors with no atom heavier than tellurium, r²SCAN's split-off energies were typically 5% under the measured ones (in Carrier and Wei, arXiv:cond-mat/0403409), while its gaps are usually too narrow, and its spin splittings have had only one test against measurement (Sakano et al., arXiv:1205.3005)."}, "notes": ["The bands, and so the gap, were made self-consistent with spin–orbit coupling, with no atom moved.", "The crystal has an inversion, which with time reversal keeps every level twofold, so no band's spins are split.", "Coordinates of k are in the reciprocal axes of the conventional cell."], "caution": "The crystal's structure or ground state is in some doubt; see the notes after the results.", "structure": {"cell": {"a": 6.664, "b": 7.973, "c": 13.224, "alpha": 75.32, "beta": 89.46, "gamma": 78.51}, "sites": [["C", "2i", 0.023, 0.0067, 0.1681], ["C", "2i", 0.04, 0.4523, 0.33], ["C", "2i", 0.0459, 0.0615, 0.7337], ["C", "2i", 0.0398, 0.5446, 0.7682], ["C", "2i", 0.0532, 0.9455, 0.3574], ["C", "2i", 0.057, 0.5245, 0.1426], ["C", "2i", 0.1951, 0.0823, 0.1583], ["C", "2i", 0.219, 0.5178, 0.3356], ["C", "2i", 0.2229, 0.0217, 0.3492], ["C", "2i", 0.2354, 0.5893, 0.1487], ["C", "2i", 0.2679, 0.1489, 0.0556], ["C", "2i", 0.2955, 0.0907, 0.2509], ["C", "2i", 0.3175, 0.5864, 0.2464], ["C", "2i", 0.3232, 0.6542, 0.0474], ["H", "2i", -0.0055, 0.526, 0.0674], ["H", "2i", 0.0027, 0.1108, 0.567], ["H", "2i", 0.058, 0.9985, 0.9011], ["H", "2i", 0.1654, 0.669, 0.5889], ["H", "2i", 0.1849, 0.1409, 0.9868], ["H", "2i", 0.2024, 0.484, 0.4846], ["H", "2i", 0.2349, 0.623, 0.8416], ["H", "2i", 0.3041, 0.0262, 0.4187], ["H", "2i", 0.4022, 0.7708, 0.6388], ["H", "2i", 0.4549, 0.6348, 0.2564], ["H", "2i", 0.4638, 0.6833, 0.5487], ["H", "2i", 0.4386, 0.2631, 0.8878], ["H", "2i", 0.49, 0.2037, 0.1698], ["O", "2i", 0.0451, 0.6126, 0.58], ["O", "2i", 0.2103, 0.6115, 0.7706], ["O", "2i", 0.2447, 0.6473, 0.9645], ["O", "2i", 0.2779, 0.2112, 0.6397], ["O", "2i", 0.3016, 0.5094, 0.431], ["O", "2i", 0.3026, 0.1485, 0.8091], ["O", "2i", 0.3543, 0.765, 0.571], ["O", "2i", 0.4589, 0.1646, 0.2461], ["N", "2i", 0.2185, 0.1459, 0.7261], ["N", "2i", 0.4299, 0.2156, 0.0481], ["N", "2i", 0.4942, 0.7249, 0.046]], "relaxed_in": "r²SCAN+rVV10", "starting_structure": "a measured one from the Crystallography Open Database"}, "values": {"r²SCAN_gap_without_the_coupling_eV": 1.66, "r²SCAN_gap_with_the_coupling_eV": 1.66, "valence_top_at": "zone-boundary point k = (0, 0.5, 0)", "conduction_bottom_at": "zone-boundary point k = (0, 0, 0.5)", "valence_spin_splitting_meV": 0, "valence_spin_splitting_coefficient_α_eV_Å": 0, "conduction_spin_splitting_meV": 0, "conduction_spin_splitting_coefficient_α_eV_Å": 0}, "ground_state": {"method": "r²SCAN+rVV10", "program": "dft", "energy_above_hull_meV_per_atom": 308, "magnetic_order": "none"}, "notes_on_the_results": {"notes": ["Without the coupling, neither edge is a threefold level that lies clear of the other bands, so no split-off energy is given.", "The remaining notes are on the crystal's structure and ground state.", "Its volume ends 5% smaller than in the measured structure from which it began. The calculation leaves out thermal and zero-point expansion.", "In our tests on crystals of molecules, so narrow a gap in r²SCAN+rVV10 was typically 25 to 40% narrower than HSE06's, which may itself be too narrow."]}, "run_times": {"this_property": ["r²SCAN single point, 2 runs (76 atoms): 6 s (18 k-points) and 55 s (72 k-points) on 16 vCPUs.", "r²SCAN single point with band energies, 3 runs (76 atoms, 18 k-points): from 18 s (bands at 15 k-points) to 40 s (bands at 39 k-points) on 16 vCPUs, summing to 77 s.", "r²SCAN+SOC single point with band energies (76 atoms, 18 k-points, with a search for the band edges over many further k-points): 22 s on 16 vCPUs (AMD EPYC).", "Together these used 43 vCPU-minutes."]}}